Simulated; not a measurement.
{"formula": "MnPt9Ge2", "space_group": "P4/mmm", "property": "altermagnetism and spin splitting", "method": {"name": "r²SCAN", "program": "dft", "known_error": "Its classing of a given order agreed with a second analysis for all 137 antiferromagnets in our tests, so it is as sure as the calculated order and structure."}, "notes": ["In the calculated order, spins are opposed in half of the Mn–Mn pairs at 3.92 Å and in all at 5.54 Å. The real crystal's pattern can be another.", "The values leave out spin–orbit coupling.", "The remaining notes are on the crystal's structure and ground state.", "r²SCAN can give a metal moments that are too large, or that the real one lacks, and can choose the wrong order."], "structure": {"cell": {"a": 3.917, "c": 11.832}, "sites": [["Mn", "1a", 0, 0, 0], ["Pt", "1c", 0.5, 0.5, 0], ["Pt", "2e", 0, 0.5, 0.5], ["Pt", "2h", 0.5, 0.5, 0.3352], ["Pt", "4i", 0, 0.5, 0.1662], ["Ge", "2g", 0, 0, 0.3253]], "relaxed_in": "r²SCAN", "starting_structure": "a calculated one from the Alexandria database"}, "values": {"is_altermagnet": false, "largest_spin_moment_within_a_sphere_μB": 4.2}, "ground_state": {"method": "r²SCAN", "program": "dft", "energy_above_hull_meV_per_atom": 65, "magnetic_order": "antiferromagnetic"}, "notes_on_the_results": {"notes": ["It isn't an altermagnet, since a translation takes one spin's atoms to the other's, which makes the two spins' bands the same at every k-point. None of the orders that were searched is one."]}}